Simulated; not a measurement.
{"formula": "BaIn2O4", "space_group": "Pnma", "property": "phonon spectrum", "method": {"name": "harmonic phonons by finite displacements in r²SCAN", "program": "The DFT code for the forces and phonopy 4.13 for the interpolation, with our own scripts for the force constants and sums", "known_error": "In our tests of r²SCAN on insulators without moments, the highest optical frequency at Γ, without any longitudinal shift, was typically 1.3% from the measured one (91 crystals) and the entropy at 298 K 1.2% (62), with nine in ten within about 6 and 4%, but one soft polar mode was 30% too low."}, "notes": ["The force constants are from frozen waves at 8 distinct wavevectors, on a superlattice that is at least 6 Å across.", "The LO–TO splitting is from Born charges and ε∞ found by perturbation theory with r²SCAN.", "On a superlattice under 10 Å across the displacements may be off by 5% or more, since it has few of the long waves on which they rest.", "The sums over the modes are given whether or not the crystal survives to each temperature, and leave out anharmonicity and thermal expansion.", "An instability between the calculated wavevectors could be missed, as could a weak one to a uniform strain.", "The Debye temperature is that of a Debye spectrum with the same mean frequency, and can lie far from the usual one, which rests on the sound waves.", "The dispersion's lines are in the reciprocal axes of the conventional cell, and run from Γ up to the wave that doubles the primitive cell. A point with * is interpolated, which is least sure for the lowest branches, and can make a real mode imaginary. At ζ = 0 the longitudinal modes have their shift for that direction. On a superlattice under 10 Å across, a low mode with * can be off by half or more, as one was in our test of HfVGe.", "Wavevectors q are in the reciprocal axes of the conventional cell.", "The remaining notes are on the crystal's structure and ground state.", "The gap in r²SCAN is typically 20 to 30% too narrow, by our tests."], "values": {"has_imaginary_modes": false, "highest_frequency_cm-1": 555, "optical_frequencies_at_gamma_cm-1": [57, 71, 75, 76, 76, 79, 80, 86, 94, 95, 96, 98, 101, 101, 106, 111, 112, 116, 122, 131, 135, 144, 145, 155, 170, 172, 178, 190, 195, 197, 202, 215, 219, 237, 248, 256, 264, 269, 286, 291, 299, 301, 308, 309, 314, 314, 316, 318, 318, 326, 331, 336, 336, 340, 355, 361, 363, 365, 369, 383, 389, 395, 396, 399, 404, 406, 408, 409, 447, 461, 464, 489, 508, 519, 519, 533, 540, 543, 544, 552, 554], "frequencies_at_zone_boundary_cm-1": {"q = (0, 0, 1/2)": [38, 38, 42, 42, 74, 74, 76, 76, 84, 84, 86, 86, 91, 91, 92, 92, 105, 105, 109, 109, 119, 119, 130, 130, 149, 149, 166, 166, 178, 178, 186, 186, 203, 203, 218, 218, 244, 244, 260, 260, 278, 278, 300, 300, 308, 308, 314, 314, 316, 316, 324, 324, 331, 331, 346, 346, 354, 354, 358, 358, 362, 362, 396, 396, 398, 398, 402, 402, 405, 405, 454, 454, 473, 473, 512, 512, 527, 527, 539, 539, 548, 548, 554, 554], "q = (1/2, 0, 0)": [44, 44, 48, 48, 68, 68, 79, 79, 86, 86, 86, 86, 91, 91, 94, 94, 108, 108, 111, 111, 119, 119, 133, 133, 143, 143, 155, 155, 170, 170, 194, 194, 205, 205, 216, 216, 236, 236, 267, 267, 289, 289, 302, 302, 303, 303, 305, 305, 316, 316, 328, 328, 330, 330, 334, 334, 362, 362, 365, 365, 368, 368, 386, 386, 394, 394, 405, 405, 432, 432, 440, 440, 477, 477, 508, 508, 532, 532, 534, 534, 543, 543, 554, 554], "q = (1/2, 0, 1/2)": [55, 55, 56, 56, 58, 58, 59, 59, 86, 86, 90, 90, 108, 108, 108, 108, 111, 111, 112, 112, 117, 117, 123, 123, 134, 134, 137, 137, 185, 185, 190, 190, 206, 206, 217, 217, 243, 243, 255, 255, 298, 298, 300, 300, 302, 302, 305, 305, 315, 315, 324, 324, 330, 330, 348, 348, 355, 355, 362, 362, 372, 372, 377, 377, 400, 400, 401, 401, 434, 434, 440, 440, 478, 478, 507, 507, 531, 531, 534, 534, 548, 548, 552, 552], "q = (0, 1/2, 1/2)": [84, 84, 85, 85, 98, 98, 100, 100, 130, 130, 131, 131, 136, 136, 138, 138, 141, 141, 146, 146, 159, 159, 160, 160, 169, 169, 183, 183, 215, 215, 220, 220, 233, 233, 234, 234, 252, 252, 257, 257, 263, 263, 266, 266, 310, 310, 327, 327, 329, 329, 330, 330, 342, 342, 347, 347, 365, 365, 372, 372, 395, 395, 402, 402, 441, 441, 442, 442, 457, 457, 461, 461, 477, 477, 479, 479, 502, 502, 507, 507, 520, 520, 523, 523], "q = (1/2, 1/2, 1/2)": [84, 84, 84, 84, 98, 98, 98, 98, 133, 133, 133, 133, 137, 137, 137, 137, 143, 143, 143, 143, 159, 159, 159, 159, 175, 175, 175, 175, 217, 217, 217, 217, 233, 233, 233, 233, 256, 256, 256, 256, 266, 266, 266, 266, 309, 309, 309, 309, 333, 333, 333, 333, 347, 347, 347, 347, 368, 368, 368, 368, 410, 410, 410, 410, 431, 431, 431, 431, 461, 461, 461, 461, 477, 477, 477, 477, 506, 506, 506, 506, 521, 521, 521, 521], "q = (0, 1/2, 0)": [85, 85, 85, 85, 98, 98, 98, 98, 128, 128, 128, 128, 137, 137, 138, 138, 145, 145, 145, 145, 160, 160, 164, 164, 170, 170, 178, 178, 216, 216, 217, 217, 233, 233, 234, 234, 255, 255, 256, 256, 263, 263, 264, 264, 305, 305, 325, 325, 329, 329, 330, 330, 340, 340, 346, 346, 375, 375, 381, 381, 400, 400, 407, 407, 419, 419, 438, 438, 452, 452, 468, 468, 481, 481, 485, 485, 503, 503, 503, 503, 521, 521, 522, 522], "q = (1/2, 1/2, 0)": [85, 85, 85, 85, 97, 97, 97, 97, 127, 127, 127, 127, 138, 138, 138, 138, 147, 147, 147, 147, 162, 162, 162, 162, 171, 171, 171, 171, 217, 217, 217, 217, 233, 233, 233, 233, 255, 255, 255, 255, 266, 266, 266, 266, 308, 308, 308, 308, 328, 328, 328, 328, 348, 348, 348, 348, 380, 380, 380, 380, 409, 409, 409, 409, 423, 423, 423, 423, 457, 457, 457, 457, 486, 486, 486, 486, 503, 503, 503, 503, 521, 521, 521, 521]}, "dispersion_cm-1": {"(ζ, 0, 0)": {"ζ = 0": [0, 0, 0, 58, 71, 75, 76, 76, 79, 80, 86, 93, 95, 96, 99, 101, 101, 106, 111, 112, 116, 122, 131, 135, 144, 145, 155, 172, 175, 178, 190, 195, 197, 202, 215, 219, 237, 248, 264, 268, 279, 286, 291, 299, 301, 308, 309, 314, 314, 315, 318, 326, 331, 335, 336, 340, 355, 357, 363, 365, 369, 383, 389, 395, 396, 399, 403, 404, 406, 408, 447, 461, 464, 489, 508, 519, 519, 526, 533, 542, 543, 544, 552, 554], "ζ = 1/4*": [23, 25, 44, 59, 65, 68, 74, 74, 82, 85, 86, 87, 92, 93, 102, 104, 104, 107, 110, 116, 117, 121, 130, 130, 141, 146, 153, 160, 178, 180, 184, 194, 204, 204, 215, 218, 234, 247, 256, 275, 285, 289, 291, 300, 302, 307, 307, 312, 315, 315, 320, 327, 331, 334, 335, 336, 360, 361, 364, 364, 368, 376, 389, 390, 391, 396, 404, 406, 418, 421, 444, 453, 469, 486, 505, 515, 526, 530, 533, 540, 543, 544, 553, 554], "ζ = 1/2": [44, 44, 48, 48, 68, 68, 79, 79, 86, 86, 86, 86, 91, 91, 94, 94, 108, 108, 111, 111, 119, 119, 133, 133, 143, 143, 155, 155, 170, 170, 194, 194, 205, 205, 216, 216, 236, 236, 267, 267, 289, 289, 302, 302, 303, 303, 305, 305, 316, 316, 328, 328, 330, 330, 334, 334, 362, 362, 365, 365, 368, 368, 386, 386, 394, 394, 405, 405, 432, 432, 440, 440, 477, 477, 508, 508, 532, 532, 534, 534, 543, 543, 554, 554]}, "(0, ζ, 0)": {"ζ = 0": [0, 0, 0, 58, 71, 75, 76, 76, 79, 80, 87, 93, 95, 96, 99, 101, 101, 106, 111, 112, 116, 122, 131, 135, 144, 145, 155, 170, 172, 178, 190, 195, 197, 202, 215, 219, 237, 248, 256, 264, 269, 286, 291, 299, 301, 308, 309, 314, 315, 318, 318, 324, 331, 335, 336, 340, 355, 361, 363, 365, 366, 383, 389, 395, 396, 399, 404, 406, 408, 409, 447, 461, 464, 489, 508, 519, 519, 533, 539, 540, 543, 544, 552, 554], "ζ = 1/4*": [65, 65, 80, 81, 84, 91, 95, 98, 103, 105, 119, 121, 125, 125, 126, 132, 134, 134, 136, 142, 148, 151, 156, 157, 170, 174, 176, 178, 185, 187, 194, 195, 196, 203, 204, 212, 242, 242, 258, 260, 263, 270, 285, 286, 307, 310, 316, 328, 330, 340, 340, 340, 349, 351, 353, 354, 370, 372, 373, 377, 385, 386, 389, 396, 396, 404, 409, 431, 442, 449, 452, 454, 468, 476, 490, 496, 504, 506, 513, 524, 525, 527, 532, 532], "ζ = 1/2": [85, 85, 85, 85, 98, 98, 98, 98, 128, 128, 128, 128, 137, 137, 138, 138, 145, 145, 145, 145, 160, 160, 164, 164, 170, 170, 178, 178, 216, 216, 217, 217, 233, 233, 234, 234, 255, 255, 256, 256, 263, 263, 264, 264, 305, 305, 325, 325, 329, 329, 330, 330, 340, 340, 346, 346, 375, 375, 381, 381, 400, 400, 407, 407, 419, 419, 438, 438, 452, 452, 468, 468, 481, 481, 485, 485, 503, 503, 503, 503, 521, 521, 522, 522]}, "(0, 0, ζ)": {"ζ = 0": [0, 0, 0, 58, 71, 75, 76, 76, 79, 80, 86, 93, 95, 96, 99, 101, 101, 106, 111, 112, 116, 122, 131, 135, 145, 150, 157, 170, 172, 178, 190, 195, 197, 202, 215, 219, 237, 253, 256, 264, 269, 286, 299, 301, 308, 309, 313, 314, 314, 318, 318, 326, 331, 335, 336, 340, 355, 355, 361, 363, 365, 369, 387, 389, 396, 399, 404, 406, 408, 409, 447, 461, 464, 479, 508, 519, 519, 533, 538, 540, 543, 552, 553, 554], "ζ = 1/4*": [20, 21, 38, 52, 60, 75, 76, 77, 82, 86, 86, 91, 92, 94, 96, 100, 105, 107, 109, 111, 117, 121, 121, 133, 149, 155, 158, 166, 176, 178, 186, 192, 200, 203, 215, 219, 239, 250, 257, 263, 271, 284, 299, 301, 309, 309, 313, 314, 314, 317, 323, 324, 328, 337, 338, 345, 354, 355, 359, 361, 364, 366, 389, 393, 398, 401, 403, 404, 405, 408, 449, 459, 467, 477, 510, 516, 523, 531, 538, 540, 545, 551, 553, 555], "ζ = 1/2": [38, 38, 42, 42, 74, 74, 76, 76, 84, 84, 86, 86, 91, 91, 92, 92, 105, 105, 109, 109, 119, 119, 130, 130, 149, 149, 166, 166, 178, 178, 186, 186, 203, 203, 218, 218, 244, 244, 260, 260, 278, 278, 300, 300, 308, 308, 314, 314, 316, 316, 324, 324, 331, 331, 346, 346, 354, 354, 358, 358, 362, 362, 396, 396, 398, 398, 402, 402, 405, 405, 454, 454, 473, 473, 512, 512, 527, 527, 539, 539, 548, 548, 554, 554]}}, "density_of_states": {"bin_width_cm-1": 40, "percent_of_modes": [0, 4, 12, 13, 8, 6, 7, 6, 11, 8, 7, 6, 6, 6]}, "mean_frequency_cm-1": 282, "mean_frequency_by_element_cm-1": {"Ba": 122, "In": 167, "O": 379}, "debye_temperature_of_the_mean_frequency_K": 541, "widest_gap_cm-1": 0, "zero_point_energy_meV_per_atom": 52.4, "vibrational_free_energy_meV_per_atom": {"50 K": 52, "100 K": 50, "200 K": 39, "298 K": 18, "600 K": -82, "1000 K": -273}, "vibrational_entropy_J_per_K_mol_atoms": {"50 K": 1.7, "100 K": 6.3, "200 K": 15.8, "298 K": 23.6, "600 K": 39.4, "1000 K": 51.8}, "isochoric_heat_capacity_J_per_K_mol_atoms": {"50 K": 3.9, "100 K": 9.8, "200 K": 17.6, "298 K": 20.9, "600 K": 23.8, "1000 K": 24.5}, "isochoric_specific_heat_at_298_K_J_per_g_K": 0.34, "mean_on_site_force_constant_N_per_m": {"Ba": 141, "In": 230, "O": 145}, "rms_displacement_along_one_axis_at_298_K_Å": {"Ba": 0.075, "In": 0.066, "O": 0.079}, "rms_displacement_along_one_axis_at_0_K_Å": {"Ba": 0.034, "In": 0.033, "O": 0.056}, "rms_displacement_by_axis_at_298_K_Å": {"Ba": {"a": 0.073, "b": 0.07, "c": 0.083}, "In": {"a": 0.069, "b": 0.063, "c": 0.066}, "O": {"a": 0.08, "b": 0.076, "c": 0.081}}}, "structure": {"cell": {"a": 10.158, "b": 3.328, "c": 11.761}, "sites": [["Ba", "4c", 0.2451, 0.25, 0.1514], ["In", "4c", 0.0701, 0.25, 0.3906], ["In", "4c", 0.0793, 0.25, 0.8937], ["O", "4c", 0.0716, 0.25, 0.5744], ["O", "4c", 0.2934, 0.25, 0.8471], ["O", "4c", 0.3857, 0.25, 0.5153], ["O", "4c", 0.4786, 0.25, 0.2825]], "relaxed_in": "r²SCAN", "starting_structure": "a calculated one from the Alexandria database"}, "ground_state": {"method": "r²SCAN", "program": "dft", "energy_above_hull_meV_per_atom": 0, "magnetic_order": "none"}, "notes_on_the_results": {"notes": ["The optical frequencies at Γ are without the shift of the longitudinal modes, which takes none above the highest.", "The zone's boundary is listed only where a wave doubles the cell. The softest mode there has 48% of its kinetic energy on In, 40% on Ba and 12% on O, and moves the atoms mostly along b.", "The spectrum has no gap wider than 6 cm⁻¹."]}, "run_times": {"this_property": ["r²SCAN single point (28 atoms, 48 k-points): 41 s on 4 vCPUs (AMD EPYC).", "r²SCAN single point, 114 runs: from 15 s (28 atoms, 48 k-points) to 67 s (56 atoms, 24 k-points) on 16 vCPUs (AMD EPYC), summing to 61 min.", "r²SCAN DFPT permittivity and Born charges with their ground state (28 atoms, 40 k-points, further k-points of its own for the field's response): 54 s on 16 vCPUs (AMD EPYC).", "phonopy, phonon spectrum and thermal properties from given force constants (28 atoms): 6 s on 4 vCPUs (AMD EPYC).", "phonopy, phonon density of states from given force constants (28 atoms): 3 s on 4 vCPUs (AMD EPYC).", "phonopy, phonon dispersion from given force constants (28 atoms): 2 s on 4 vCPUs (AMD EPYC).", "Together these used 17 vCPU-hours."]}}